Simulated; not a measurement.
{"formula": "TiNb4S8", "space_group": "P6_3/mmc", "property": "a calculation that gave no result", "of": {"calculation": "the Raman spectrum"}, "method": {"name": "the Raman spectrum, for the crystal as relaxed in r²SCAN", "program": "dft"}, "notes": ["The remaining notes are on the crystal's structure and ground state.", "Without a U, r²SCAN can turn an insulating sulfide or selenide with moments into a metal, as r²SCAN did GaV₄S₈ in our tests, though most such metals had no gap in HSE06 either."], "caution": "The crystal's structure or ground state is in some doubt; see the notes after the results.", "structure": {"cell": {"a": 6.681, "c": 12.318}, "sites": [["Ti", "2a", 0, 0, 0], ["Nb", "2b", 0, 0, 0.25], ["Nb", "6h", 0.4946, 0.9892, 0.25], ["S", "4f", "1/3", "2/3", 0.1214], ["S", "12k", 0.1666, 0.3332, 0.6224]], "relaxed_in": "r²SCAN", "starting_structure": "a calculated one from the Materials Project"}, "ground_state": {"method": "r²SCAN", "program": "dft", "energy_above_hull_meV_per_atom": 0, "magnetic_order": "ferromagnetic"}, "notes_on_the_results": {"notes": ["The electrons, or their response, did not reach self-consistency.", "The remaining notes are on the crystal's structure and ground state.", "DFT often gives a metal weak moments that the real one lacks, so this one's may not be real."]}, "run_times": {"this_calculation": ["r²SCAN finite-difference Γ-point phonons with their ground state, with its SCF unconverged, 2 runs (52 atoms, 90 k-points, spin-polarised): 3.5 to 4.6 h each on 16 vCPUs (AMD EPYC)."]}}